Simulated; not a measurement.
{"formula": "CeAl", "space_group": "Cmcm", "property": "Bader charges", "method": {"name": "r²SCAN, with Bader's analysis of the density", "program": "our DFT code", "known_error": "In our tests on over 100 crystals, our DFT code's and VASP's mean charges of an element differed by 0.01 e in the median, and by about 0.3 e at most, in perchlorates, where our DFT code's match a calculation with all the electrons."}, "notes": ["Sites are numbered by element in the order of the structure's list, and are given only where an element's atoms differ by 0.05 e or more.", "A Bader charge is not an oxidation state: in a salt it's usually smaller, and in an alloy it also counts how the atoms share the space.", "Our own script averages the atoms' charges, and gives any maximum of the density on a bond between two like atoms of a non-metal or metalloid to those atoms.", "Electrons between the atoms, as in an electride, count as an atom's unless the density has a maximum there.", "The remaining notes are on the crystal's structure and ground state.", "r²SCAN leaves the 4f electron of trivalent Ce at the Fermi level, which can make an insulator a metal. A partly filled 4f shell has several states in r²SCAN, and a calculation can end in one that is up to 0.1 eV per atom above the lowest.", "r²SCAN can give a metal moments that are too large, or that the real one lacks, and can choose the wrong order."], "caution": "The crystal's structure or ground state is in some doubt; see the notes after the results.", "values": {"mean_charges_e": {"Ce": 0.92, "Al": -0.92}, "charges_of_unlike_sites_e": {"Al1": -0.8, "Al2": -1.03}, "mean_basin_volumes_Å3": {"Ce": 24.8, "Al": 25.2}}, "structure": {"cell": {"a": 9.305, "b": 7.648, "c": 5.626}, "sites": [["Ce", "8g", 0.1803, 0.3348, 0.25], ["Al", "4a", 0, 0, 0], ["Al", "4c", 0, 0.6924, 0.25]], "relaxed_in": "r²SCAN", "starting_structure": "a calculated one from the Materials Project"}, "ground_state": {"method": "r²SCAN", "program": "our DFT code", "energy_above_hull_meV_per_atom": 13, "magnetic_order": "ferromagnetic", "kind_of_order_is_decided_in_this_method": false}, "notes_on_the_results": {"notes": ["The remaining notes are on the crystal's structure and ground state.", "A distortion to a lower symmetry shifts atoms by up to 0.01 Å, which is averaged out in the structure that is given."]}, "run_times": {"this_property": ["Our DFT code, r²SCAN single point with Bader charges, with its SCF unconverged (32 atoms, 128 k-points, spin-polarised): 14 min on 16 vCPUs (AMD EPYC).", "Our DFT code, r²SCAN single point with Bader charges (32 atoms, 128 k-points, spin-polarised): 1.7 h on 32 vCPUs (Intel Xeon).", "Together these used 57 vCPU-hours."]}}